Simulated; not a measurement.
{"formula": "FeWO4", "space_group": "P2/c", "property": "the gap and the moments in a hybrid functional", "method": {"name": "a hybrid functional, starting from the crystal as relaxed in r²SCAN+U (U = 2.5 eV on Fe and 3 eV on W)", "program": "dft", "settings": {"hybrid": "B3LYP"}, "run_in": "B3LYP", "as_run": ["The DFT code calculated the crystal as relaxed in r²SCAN+U, with no atom moved and in its magnetic order, in B3LYP, which has 20% exact exchange at every range, with parameters fitted to molecules."], "in_general": "Bands and any moments are made self-consistent in the hybrid from the ground state's magnetic order, with atoms held and without spin–orbit coupling. The less a crystal screens, the more exact exchange it needs. In our tests against 125 nonmagnetic solids' measured gaps, HSE06 was mostly nearer where PBE0 gave under 5 eV, which averaged 0.5 too wide. PBE0 was nearer above. Beyond 6.5 eV both fell short. The DFT code gives the levels and the moments, and our own scripts find the band edges among them."}, "notes": ["The DFT code calculated the crystal as relaxed in r²SCAN+U, with no atom moved and in its magnetic order, in B3LYP, which has 20% exact exchange at every range, with parameters fitted to molecules."], "values": {"band_gap_by_B3LYP_in_eV": 2.49}, "structure": {"cell": {"a": 4.763, "b": 5.686, "c": 4.995, "beta": 90.16}, "sites": [["Fe", "2e", 0, 0.1719, 0.25], ["W", "2f", 0.5, 0.68, 0.25], ["O", "4g", 0.2456, 0.1247, 0.6069], ["O", "4g", 0.2888, 0.3911, 0.0652]], "relaxed_in": "r²SCAN+U (U = 2.5 eV on Fe and 3 eV on W)", "starting_structure": "a measured one from the Crystallography Open Database"}, "notes_on_the_results": {"notes": ["Band gap (B3LYP): 2.49 eV, indirect. The least direct gap is 2.53 eV. That is in the zone of the magnetic cell, which is twice as large as the crystal's primitive cell and folds its bands. That is from a start with the d or f orbitals filled another way, which ends 2 meV per atom below the usual start, with no atom moved. r²SCAN+U's own gap is 1.82 eV, and its least direct gap is 1.86 eV.", "Moments in B3LYP: Fe 3.43 (3.45 before) μB, with a net moment of 0.00 μB per formula unit."]}, "run_times": {"this_calculation": ["B3LYP single point with band energies (24 atoms, 30 k-points, bands at 8 k-points, spin-polarised): 8.5 min on 16 vCPUs (AMD EPYC).", "PBEsol+U single point (24 atoms, 12 k-points, spin-polarised): 27 s on 4 vCPUs (Intel Xeon).", "PBEsol+U single point, 2 runs (24 atoms, 12 k-points, spin-polarised): 28 to 43 s each on 16 vCPUs (Intel Xeon).", "PBEsol+U search for the lowest filling of the orbitals (24 atoms, 12 k-points, spin-polarised, light settings): 6.8 min on 4 vCPUs (Intel Xeon).", "B3LYP single point with band energies (24 atoms, 30 k-points, bands at 8 k-points, spin-polarised): 12 min on 16 vCPUs (Intel Xeon).", "Together these used 6.2 vCPU-hours."]}}